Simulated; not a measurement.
{"film": "amorphous SnO₂", "guest": "K", "charge": "+1", "method": "Plane-wave PAW DFT in our DFT code, at Γ, in fixed periodic cells with one added atom of the guest. Many starts were proposed by a learned potential, and r²SCAN found every structure here, with a cutoff of 330 eV, coarse grids and a held total spin. Energies are single points at those structures, with a free spin and the program's search for lower electronic states, in r²SCAN, r²SCAN+rVV10 and PBEsol at 570 eV, and in HSE06 and DD-PBE0 at 510 eV. (The cutoffs are smooth, and the program's warnings quote their upper ends, 10% higher.) Another method may prefer another site, spin or path than r²SCAN's. DD-PBE0 is PBE0 with 1/ε∞ of exact exchange, here 0.23. A full shell with a wide gap was tested for a magnetic state only in r²SCAN. There is no spin–orbit coupling, and no thermal or zero-point term. A cell's highest filled and lowest empty Kohn–Sham levels are given where they lie at the guest, shifted for its images, which can put them outside the gap.", "cells": "The film is modelled by 6 periodic cells, with no surface, which were chosen from 8 for a low energy and a wide gap. First the learned potential PET-MAD-S 1.6 quenched them from the melt at a median rate of about 60 K/ps, with springs to keep hot anions from pairing. r²SCAN, in an earlier build of our DFT code, then aged each by keeping whichever of over 100 local disturbances lowered it, and r²SCAN+rVV10 relaxed it to zero stress. This record uses 2 of them.", "check_against_measurements": "This film and charge haven't been checked. In the method's main check, which it missed, singly charged ions' barriers in SiO₂ and As₂Se₃ were about a quarter too low. Six looser comparisons were from 56% too low to 31% too high, and four disputed or doubtful measurements were missed by factors of 2 to 9.", "known_errors": "Cells' barriers scatter by a median 21% of their mean. A missed chain leaves a barrier too high, and a missed site too low. Searched twice as hard from another seed, 11 barriers under 2.8 eV moved by a mean of 7% (37% at worst). Higher ones are usually too high: 11 moved by a mean of 12% (39% at worst), mostly downwards. The RPA, at r²SCAN's structures, differed from 113 full shells' barriers by a mean of 4%, and VASP's r²SCAN from 14 barriers by 1%. In cells four times as large, 9 barriers at charge +1 moved by a mean of 1.4%, and 3 other saddles weren't found again. Real films have rarer and deeper traps, and other defects, than a few small cells do.", "film_alone": {"atoms_in_a_cell": {"O": 70, "Sn": 35}, "density_g_per_cm3": 6.86, "r²SCAN_permittivity_at_Γ_as_a_median_of_three_cells": {"static": 14.66, "optical": 4.26}, "gap_at_Γ_eV": {"r²SCAN": 1.22, "r²SCAN+rVV10": 1.19, "PBEsol": 0.62, "HSE06": 2.26, "DD-PBE0": 2.8}}, "definitions": "A cell's barrier is the highest top on the lowest chain of hops found that takes the guest from its lowest site to a site at least 10 Å away, and counts from the lowest site. The search, in r²SCAN, pulled the guest from the low sites in many directions, ran elastic bands between some of them, converged the saddles that mattered, and relaxed to both sides of each. The other methods were run only at the first site and r²SCAN's one or two highest tops, so they can miss their own highest. It's that atom's own barrier, with no field and no other defect. The charge is the whole cell's, and the barrier has no correction for its images. The film's strain energy is that of its atoms as they stand, with the guest taken away, over the untouched film. Its lasting change compares the last site with the first, each emptied and relaxed. Two of the film's atoms count as bonded up to 0.33 Å over their covalent radii's sum, unless both are Si, Ge, B or P and they share two or more N, O or C neighbours. A bond is listed as broken or made only if their distance also changes by over 0.5 Å, and a metal's contacts with metals, Si or Ge aren't listed.", "this_charge's_mean_energy_over_the_stablest_at_mid-gap_eV": {"r²SCAN": 0.0, "HSE06": 0.0}, "mean_barrier_eV": {"r²SCAN+rVV10": 3.89, "PBEsol": 3.5, "HSE06": 3.72, "DD-PBE0": 3.74}, "methods_spread_percent_of_r²SCAN's": 10, "methods_agree_on_the_cells'_order": true, "rates": {"about": "log₁₀ of the rate a second of such a move, from each method's mean barrier, with an assumed prefactor of 10¹³ a second, no field, and the film and the charge unchanged. An error of 0.2 eV is 1.5 powers of ten at 400 °C.", "100 °C": {"r²SCAN": -39.4, "r²SCAN+rVV10": -39.5, "PBEsol": -34.3, "HSE06": -37.2, "DD-PBE0": -37.5, "r²SCAN's_slowest_and_fastest_cells": [-44.1, -34.6]}, "400 °C": {"r²SCAN": -16.0, "r²SCAN+rVV10": -16.1, "PBEsol": -13.2, "HSE06": -14.9, "DD-PBE0": -15.0, "r²SCAN's_slowest_and_fastest_cells": [-18.7, -13.4]}}, "by_cell": {"cell 1": {"search": "7 paths that a learned potential proposed, 393 pulls and 13 bands met 147 sites and 46 converged saddles, in 18,186 force calls, of which the last 2,568 gained little or nothing.", "barrier_eV": {"r²SCAN+rVV10": 4.25, "PBEsol": 3.85, "HSE06": 4.12, "DD-PBE0": 4.13}, "r²SCAN": {"lowest_site": {"film's_bonds_changed": {"broken": {"Sn–O": 11}, "made": {"Sn–O": 14}}, "neighbours_Å": "O 2.59, O 2.62, O 2.63, O 2.65, O 2.68, O 2.75, O 2.85, O 2.94, O 3.13", "guest's_Bader_charge_e": 0.85, "cell's_moment_μB": 0, "film's_strain_energy_eV": 1.51, "atoms_within_3.6_Å_of_the_guest_xyz": "O -1.31 2.22 0.21; O 0.21 -2.60 0.23; O 0.51 1.83 -1.82; O 2.11 -0.81 1.39; O 1.74 1.95 0.60; O 1.96 -1.15 -1.55; O -2.39 0.35 -1.51; O -1.10 -2.09 -1.75; O -0.62 1.70 2.56; Sn 0.15 3.10 1.30; Sn -1.92 -2.81 -0.07; Sn 0.91 -2.75 -1.86; Sn 1.30 -2.52 1.97; O -0.20 -0.39 -3.44; Sn -2.19 2.34 -1.60"}, "highest_top": {"distance_from_the_lowest_site_Å": 4.7, "film's_bonds_changed_since_then": {"broken": {"Sn–O": 12}, "made": {"Sn–O": 11}}, "neighbours_Å": "O 2.29, O 2.31, O 2.42, O 2.45, Sn 2.68, Sn 2.72, O 2.73, O 2.75, O 2.98, O 3.00", "guest's_Bader_charge_e": 0.74, "cell's_moment_μB": 0, "film's_strain_energy_eV": 2.13, "atoms_within_3.6_Å_of_the_guest_xyz": "O 2.23 -0.49 0.21; O -1.98 1.12 0.40; O -0.95 -2.00 0.97; O 0.23 1.18 -2.14; Sn -2.50 -0.82 0.50; Sn 1.99 -0.13 -1.84; O 0.15 -0.26 2.71; O 0.29 -1.29 -2.41; O -2.47 -0.66 -1.53; Sn 1.95 0.33 2.24; O 1.01 2.14 1.84; Sn -0.96 2.60 1.24; Sn -1.23 -0.02 -3.06; O 3.01 1.76 -0.58; O -0.19 3.50 -0.43; Sn 0.05 -2.42 2.66"}, "hops": [{"neighbours_at_the_top_Å": "O 2.29, O 2.31, O 2.42, O 2.45, Sn 2.68, Sn 2.72, O 2.73, O 2.75, O 2.98, O 3.00", "next_site_eV": 2.54, "neighbours_there_Å": "O 2.25, O 2.44, O 2.51, O 2.59, O 2.62, O 2.69, O 2.70, Sn 2.70, O 2.87", "guest_moves_Å": 6.4, "film's_largest_move_Å": 2.5, "lesser_sites_passed": 4}, {"top_eV": 3.99, "top_is": "the highest point of a pull or a band, as no saddle converged", "neighbours_at_the_top_Å": "O 2.28, O 2.40, O 2.44, O 2.48, O 2.69, Sn 2.77, O 2.79, Sn 2.83, O 3.21", "next_site_eV": 2.92, "neighbours_there_Å": "O 2.40, O 2.42, O 2.53, O 2.57, O 2.59, O 2.83, O 2.96, O 3.22", "guest_moves_Å": 1.7, "film's_largest_move_Å": 1.5, "lesser_sites_passed": 1}, {"top_eV": 4.04, "neighbours_at_the_top_Å": "O 2.29, O 2.41, O 2.44, O 2.47, O 2.71, O 2.77, O 2.78, O 2.95, O 3.26", "next_site_eV": 2.78, "neighbours_there_Å": "O 2.28, O 2.36, O 2.43, O 2.49, O 2.71, O 2.79, O 2.84, O 3.04, O 3.08", "guest_moves_Å": 0.3, "film's_largest_move_Å": 2.1, "lesser_sites_passed": 1}, {"top_eV": 2.99, "neighbours_at_the_top_Å": "O 2.25, O 2.37, O 2.40, O 2.48, O 2.70, O 2.88, O 3.12", "next_site_eV": 2.55, "neighbours_there_Å": "O 2.30, O 2.45, O 2.51, O 2.74, O 2.75, O 2.83, Sn 2.84, O 2.92, O 2.93, O 3.02, O 3.03", "guest_moves_Å": 1.8, "film's_largest_move_Å": 1.2}, {"top_eV": 2.82, "neighbours_at_the_top_Å": "O 2.44, O 2.51, O 2.57, O 2.62, O 2.90, O 2.94, O 2.94, Sn 2.98, O 3.04, O 3.28", "next_site_eV": 0.76, "neighbours_there_Å": "O 2.55, O 2.62, O 2.63, O 2.75, O 2.75, O 2.94, O 2.99, O 3.04, Sn 3.06, O 3.06, O 3.11, Sn 3.18", "guest_moves_Å": 1.1, "film's_largest_move_Å": 1.6}, {"top_eV": 3.98, "neighbours_at_the_top_Å": "O 2.27, O 2.31, O 2.32, O 2.93, O 3.14, O 3.17", "next_site_eV": 1.73, "neighbours_there_Å": "O 2.42, O 2.47, O 2.65, O 2.65, O 2.67, O 2.68, O 2.69, O 2.90, O 3.03, O 3.21", "guest_moves_Å": 4.3, "film's_largest_move_Å": 0.5, "lesser_sites_passed": 1}], "film's_bonds_changed_at_the_end": {"broken": {"Sn–O": 23}, "made": {"Sn–O": 18}}, "lasting_change_in_the_film_eV": -0.02}}, "cell 2": {"search": "12 paths that a learned potential proposed, 188 pulls and 8 bands met 123 sites and 51 converged saddles, in 11,067 force calls, of which the last 4,645 gained little or nothing.", "barrier_eV": {"r²SCAN": 3.52, "r²SCAN+rVV10": 3.54, "PBEsol": 3.14, "HSE06": 3.33, "DD-PBE0": 3.34}, "r²SCAN": {"lowest_site": {"film's_bonds_changed": "none", "neighbours_Å": "O 2.37, O 2.46, O 2.55, O 2.58, O 2.70, O 2.77, O 2.86, O 2.87, O 2.92, O 3.18", "guest's_Bader_charge_e": 0.8, "cell's_moment_μB": 0, "film's_strain_energy_eV": 0.86, "atoms_within_3.6_Å_of_the_guest_xyz": "O 1.24 -1.06 -1.72; O -1.99 1.33 0.57; O 1.57 0.55 1.93; O 0.93 -2.03 1.30; O 0.19 1.86 -1.95; O 0.29 2.54 1.05; O -1.19 -0.28 2.58; O -2.24 -1.74 0.45; O -2.04 -0.12 -2.07; Sn -0.96 -2.22 1.98; Sn -1.19 2.91 -0.28; Sn -3.16 0.09 -0.33; O 2.72 1.49 -0.69; Sn 2.03 0.67 -2.39; Sn 0.10 1.42 2.90; Sn 2.03 -2.46 -0.61"}, "highest_top": {"distance_from_the_lowest_site_Å": 10.2, "film's_bonds_changed_since_then": {"broken": {"Sn–O": 6}, "made": {"Sn–O": 5}}, "neighbours_Å": "O 2.32, O 2.34, O 2.38, O 2.52, O 2.54, O 2.66, O 3.08", "guest's_Bader_charge_e": 0.78, "cell's_moment_μB": 0, "film's_strain_energy_eV": 3.77, "atoms_within_3.6_Å_of_the_guest_xyz": "O -0.18 1.94 1.25; O -0.51 -2.16 0.76; O -1.33 1.42 -1.36; O 2.02 -1.50 -0.16; O 2.28 1.02 0.44; O -1.58 -1.41 -1.61; Sn 0.43 -2.71 -0.87; Sn 0.98 2.89 -0.07; O 1.12 2.06 -2.00; Sn -2.86 0.19 -1.16; Sn 2.43 -0.12 2.07; O -3.25 -0.86 0.56; O -1.04 0.26 3.36; Sn -0.51 1.59 -3.14"}, "hops": [{"top_eV": 3.16, "neighbours_at_the_top_Å": "O 2.35, O 2.41, O 2.44, O 2.58, O 2.69, O 2.72, O 2.77, Sn 2.79, O 2.88", "next_site_eV": 0.62, "neighbours_there_Å": "O 2.35, O 2.39, O 2.45, O 2.53, O 2.59, O 2.62, O 2.64, O 2.88, O 2.91", "guest_moves_Å": 3.5, "film's_largest_move_Å": 2.5, "lesser_sites_passed": 3}, {"top_eV": 3.11, "neighbours_at_the_top_Å": "O 2.31, O 2.34, O 2.36, O 2.45, O 2.52, O 2.60, O 3.24", "next_site_eV": 2.14, "neighbours_there_Å": "O 2.31, O 2.32, O 2.37, O 2.44, O 2.53, O 2.54", "guest_moves_Å": 3.9, "film's_largest_move_Å": 2.4, "lesser_sites_passed": 4}, {"top_eV": 3.21, "neighbours_at_the_top_Å": "O 2.34, O 2.37, O 2.40, O 2.40, O 2.44, O 2.76, O 2.99", "next_site_eV": 2.19, "neighbours_there_Å": "O 2.31, O 2.31, O 2.33, O 2.38, O 2.73, O 2.79, O 2.89", "guest_moves_Å": 1.4, "film's_largest_move_Å": 2.0, "lesser_sites_passed": 4}, {"top_eV": 3.18, "neighbours_at_the_top_Å": "O 2.25, O 2.31, O 2.35, O 2.37, O 2.69, O 3.03, O 3.27", "next_site_eV": 1.1, "neighbours_there_Å": "O 2.48, O 2.49, O 2.50, O 2.51, O 2.55, O 2.67, O 2.78", "guest_moves_Å": 1.4, "film's_largest_move_Å": 2.7, "lesser_sites_passed": 1}, {"top_eV": 3.26, "neighbours_at_the_top_Å": "O 2.30, O 2.42, O 2.42, O 2.46, O 2.54, O 2.64, Sn 2.72, Sn 2.84, O 3.07, O 3.21", "next_site_eV": 0.78, "neighbours_there_Å": "O 2.42, O 2.43, O 2.46, O 2.49, O 2.52, O 2.69, O 2.73, O 2.81, O 3.17", "guest_moves_Å": 5.2, "film's_largest_move_Å": 2.3, "lesser_sites_passed": 2}, {"top_eV": 3.52, "neighbours_at_the_top_Å": "O 2.32, O 2.34, O 2.38, O 2.52, O 2.54, O 2.66, O 3.08", "next_site_eV": 1.69, "neighbours_there_Å": "O 2.45, O 2.47, O 2.48, O 2.49, O 2.53, O 2.56, O 2.58, O 2.60, O 2.74, Sn 2.83, Sn 2.85, O 3.17", "guest_moves_Å": 4.8, "film's_largest_move_Å": 0.6, "lesser_sites_passed": 5}], "film's_bonds_changed_at_the_end": {"broken": {"Sn–O": 1}}, "lasting_change_in_the_film_eV": 0.0}}}, "run_times": ["further relaxations at one charge, in r²SCAN at the searches' cutoff, in our DFT code, 2 runs (106 atoms): 764 to 1,046 s each on 8 vCPUs (AMD EPYC).", "a stretch of the search for hops, in r²SCAN at the searches' cutoff, in our DFT code, 8 runs (106 atoms): 133 to 7,732 s each on 16 vCPUs (AMD EPYC, Intel Xeon, Intel Xeon 6975P-C, Intel Xeon Platinum 8488C).", "searches for saddles and their ends with a learned potential, and not DFT, 4 runs (106 atoms): 341 to 787 s each on one shared H100.", "saddles from proposed paths, in r²SCAN at the searches' cutoff, in our DFT code, 2 runs (106 atoms): 3,013 to 7,007 s each on 8 vCPUs (AMD EPYC).", "bands that could complete a lower chain, in r²SCAN at the searches' cutoff, in our DFT code, 2 runs (106 atoms): 18 to 39 s each on one H100.", "a stretch of the search for hops, in r²SCAN at the searches' cutoff, in our DFT code (106 atoms): 393 s on one H100.", "single points in r²SCAN, with the search for lower states, in our DFT code, 7 runs (105 to 106 atoms): 118 to 405 s each on 8 vCPUs (AMD EPYC, AMD EPYC 9755, Intel Xeon).", "single points in r²SCAN, then r²SCAN+rVV10, then PBEsol, with the search for lower states, in our DFT code, 5 runs (106 atoms): 115 to 400 s each on 8 vCPUs (AMD EPYC, AMD EPYC 9755, Intel Xeon).", "single points in HSE06, then DD-PBE0, with the search for lower states, in our DFT code, 5 runs (106 atoms): 28 to 49 s each on one H100.", "relaxations of the film with the guest taken out, in r²SCAN at the searches' cutoff, in our DFT code, 2 runs (105 atoms): 158 to 327 s each on 4 vCPUs (AMD EPYC 9755)."]}